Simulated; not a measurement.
{"material": "amorphous Ti₀.₈Ta₀.₂O₂.₁ on Si", "family": "amorphous insulators on silicon, germanium and other cubic channels", "design": {"channel": "Si", "host": "Ti", "guest": "Ta", "share": 0.2, "nitrogen": 0}, "what": "one periodic stack of amorphous Ti₀.₈Ta₀.₂O₂.₁ and Si(001), with two interfaces", "formula": "Ta8Ti32O100Si88", "method": "A stack is periodic, with two abrupt interfaces on Si(001), and has no native oxide, interlayer, hydrogen or fixed charge. The insulator has just enough extra anions to take the electrons of the faces' cut bonds. The insulator was melted and quenched between the faces by the learned potential PET-MAD, with every mass set to 25 u, under restraints that keep the channel whole, its back bonds free of anions, the anions apart and the film unpolarised. Then r²SCAN relaxed it for up to about eight steps at one k-point, with the channel's inner planes held, and lined up the two sides by the potentials at their atoms. The insulator's edges are medians over 6 cells of the glass alone, which PET-MAD quenched and r²SCAN relaxed. They are from PBE0 with 1/ε∞ of exact exchange, in one snapshot of PET-MAD's zero-point and 300 K vibrations. The channel's edges are HSE06's at r²SCAN's lattice, with the valence edge raised as spin–orbit coupling raises r²SCAN's. The code is our DFT code, but for the channel's lattice and spin–orbit shift and the glass's ε∞, which are VASP's.", "check_against_measurements": {"summary": "This method failed its check, against internal photoemission from one group on 12 channels and photoemission from seven groups on silicon. Between channels, a change in the insulator's conduction edge over the channel's valence edge was 0.68 eV off (root mean square), where 0.5 was allowed and predicting no change gives 0.70. A change of insulator was 0.69 eV off for electrons, against 0.64, and 0.87 for holes, against 0.92. Without silica, both were about twice as far off as predicting no change. Against internal photoemission, the conduction edges of insulators other than silica lay 0.5 eV too low on silicon, on average, and 0.5 eV too high on germanium. Barriers for holes were 0.7 eV too high on average, and Al₂O₃'s and HfO₂'s on silicon 0.9 to 2.3 eV too high. Nine of the alloy channels weren't compared, SiGe among them. The channel's gap, which the barrier for electrons subtracts, is unchecked, as are the density, the permittivity and the bonds.", "properties": {}}, "caveats": ["The potential feels no long-range field, and it sets where the ions near the interface end up, and so the interface's dipole. Melting eight pairs again in r²SCAN moved their mean barriers by up to 0.7 eV, and the standard errors leave that out.", "A stack has a gap if r²SCAN gives it over 0.3 eV at its one k-point. The others are averaged in, and the mean is unsound if they are the majority.", "By our own rule, a cell is partly crystallised if its cations' strongest Bragg peak is over half a perfect crystal's. Glassy ones have 0.15 to 0.4 of it, and some lie between.", "The hybrid's gaps of these glasses can miss those of real films by about 2 eV either way. Silica's is 9.9 eV against a measured 8.9 (Afanas'ev and Stesmans, 2000)."], "against_photoemission": "This very pair wasn't compared. In the check's TiO₂ on Si, the barrier for holes is 1.13 eV above one group's measured value. This design may miss by another amount.", "this_stack": {"electron_barrier_ev": 0.398, "hole_barrier_ev": 3.352, "r2scan_gap_at_one_k_point_ev": 0.408}, "mean_of_all_stacks": {"electron_barrier_ev": 0.343, "hole_barrier_ev": 3.406, "percent_with_a_gap": 50.0}, "partly_crystallised": false, "strongest_bragg_peak_of_the_cations": 0.208, "mean_atom_of_the_channel_faces": {"bonds_to_insulator_anions": 2.0, "bonds_to_insulator_cations": 0.0, "bonds_along_the_face": 0.0, "share_with_under_four_bonds": 0.0}, "largest_force_left_ev_angstrom": 0.053, "quench_ps": 14.1, "structure_from_learned_potential": {"lattice_angstrom": [[10.88, 0.0, 0.0], [0.0, 10.88, 0.0], [0.0, 0.0, 32.575]], "sites_fractional": [["Si", 0.9599, 0.9712, 0.4187], ["Si", 0.2621, 0.2627, 0.4193], ["Si", 0.0146, 0.5286, 0.4142], ["Si", 0.2259, 0.726, 0.4131], ["Si", 0.5047, 0.0275, 0.4177], ["Si", 0.7139, 0.2297, 0.4188], ["Si", 0.4631, 0.4766, 0.4205], ["Si", 0.76, 0.7583, 0.4196], ["Si", 0.1187, 0.3714, 0.3778], ["Si", 0.3698, 0.1304, 0.3741], ["Si", 0.1148, 0.876, 0.3768], ["Si", 0.3703, 0.6187, 0.3745], ["Si", 0.615, 0.3773, 0.3777], ["Si", 0.862, 0.1217, 0.3778], ["Si", 0.6158, 0.8732, 0.38], ["Si", 0.8726, 0.6327, 0.3732], ["Si", 0.9939, 0.2456, 0.336], ["Si", 0.2465, 0.9982, 0.335], ["Si", 0.9996, 0.752, 0.3323], ["Si", 0.2441, 0.4938, 0.3339], ["Si", 0.4984, 0.2521, 0.3333], ["Si", 0.7422, 0.9947, 0.3351], ["Si", 0.4982, 0.7488, 0.3354], ["Si", 0.7471, 0.4981, 0.3353], ["Si", 0.125, 0.125, 0.2922], ["Si", 0.375, 0.375, 0.2922], ["Si", 0.125, 0.625, 0.2922], ["Si", 0.375, 0.875, 0.2922], ["Si", 0.625, 0.125, 0.2922], ["Si", 0.875, 0.375, 0.2922], ["Si", 0.625, 0.625, 0.2922], ["Si", 0.875, 0.875, 0.2922], ["Si", 0.0, 0.0, 0.2505], ["Si", 0.25, 0.25, 0.2505], ["Si", 0.0, 0.5, 0.2505], ["Si", 0.25, 0.75, 0.2505], ["Si", 0.5, 0.0, 0.2505], ["Si", 0.75, 0.25, 0.2505], ["Si", 0.5, 0.5, 0.2505], ["Si", 0.75, 0.75, 0.2505], ["Si", 0.125, 0.375, 0.2087], ["Si", 0.375, 0.125, 0.2087], ["Si", 0.125, 0.875, 0.2087], ["Si", 0.375, 0.625, 0.2087], ["Si", 0.625, 0.375, 0.2087], ["Si", 0.875, 0.125, 0.2087], ["Si", 0.625, 0.875, 0.2087], ["Si", 0.875, 0.625, 0.2087], ["Si", 0.0, 0.25, 0.167], ["Si", 0.25, 0.0, 0.167], ["Si", 0.0, 0.75, 0.167], ["Si", 0.25, 0.5, 0.167], ["Si", 0.5, 0.25, 0.167], ["Si", 0.75, 0.0, 0.167], ["Si", 0.5, 0.75, 0.167], ["Si", 0.75, 0.5, 0.167], ["Si", 0.125, 0.125, 0.1252], ["Si", 0.375, 0.375, 0.1252], ["Si", 0.125, 0.625, 0.1252], ["Si", 0.375, 0.875, 0.1252], ["Si", 0.625, 0.125, 0.1252], ["Si", 0.875, 0.375, 0.1252], ["Si", 0.625, 0.625, 0.1252], ["Si", 0.875, 0.875, 0.1252], ["Si", 0.001, 0.0024, 0.0823], ["Si", 0.2478, 0.249, 0.0823], ["Si", 0.006, 0.4992, 0.0838], ["Si", 0.2472, 0.7492, 0.0837], ["Si", 0.5001, 0.9998, 0.0824], ["Si", 0.7506, 0.2485, 0.0828], ["Si", 0.5022, 0.5016, 0.0832], ["Si", 0.7483, 0.7481, 0.0828], ["Si", 0.1278, 0.3789, 0.0396], ["Si", 0.3707, 0.1212, 0.0403], ["Si", 0.1278, 0.875, 0.0409], ["Si", 0.3709, 0.6241, 0.0427], ["Si", 0.6296, 0.3776, 0.0412], ["Si", 0.8769, 0.1281, 0.0394], ["Si", 0.6205, 0.8699, 0.04], ["Si", 0.8828, 0.6242, 0.0432], ["Si", 0.9878, 0.2733, 0.9975], ["Si", 0.2691, 0.9738, 0.9967], ["Si", 0.9793, 0.7725, 0.0011], ["Si", 0.2751, 0.4833, 0.9972], ["Si", 0.4782, 0.2716, 0.0034], ["Si", 0.7659, 0.979, 0.001], ["Si", 0.4705, 0.7629, 0.9993], ["Si", 0.7848, 0.48, 0.0017], ["O", 0.4467, 0.9295, 0.5462], ["O", 0.5591, 0.55, 0.8081], ["Ta", 0.2043, 0.657, 0.7522], ["Ti", 0.9293, 0.2754, 0.7854], ["Ti", 0.2614, 0.1108, 0.7009], ["O", 0.4005, 0.2158, 0.8872], ["O", 0.1779, 0.5179, 0.5319], ["O", 0.5128, 0.7856, 0.4855], ["O", 0.6129, 0.0174, 0.6982], ["O", 0.9741, 0.9132, 0.5778], ["O", 0.0774, 0.6795, 0.5891], ["O", 0.4946, 0.5356, 0.4651], ["O", 0.7755, 0.7873, 0.8146], ["O", 0.7587, 0.3004, 0.4595], ["O", 0.5965, 0.764, 0.6899], ["O", 0.894, 0.6021, 0.8891], ["O", 0.5522, 0.1479, 0.6215], ["O", 0.2032, 0.0183, 0.9548], ["O", 0.9711, 0.3646, 0.8319], ["O", 0.7915, 0.0919, 0.6589], ["O", 0.8162, 0.8581, 0.9036], ["O", 0.2393, 0.5422, 0.9531], ["O", 0.0215, 0.9191, 0.8001], ["O", 0.2868, 0.7467, 0.5347], ["O", 0.5519, 0.3261, 0.8221], ["Ti", 0.8025, 0.0557, 0.7243], ["Ta", 0.1552, 0.8466, 0.8421], ["O", 0.1909, 0.9617, 0.5199], ["O", 0.7206, 0.979, 0.58], ["O", 0.9714, 0.0369, 0.6972], ["Ti", 0.393, 0.8037, 0.5869], ["O", 0.2775, 0.7666, 0.458], ["Ti", 0.4924, 0.9099, 0.6928], ["O", 0.0103, 0.0305, 0.4604], ["O", 0.0904, 0.2868, 0.7622], ["O", 0.6401, 0.6684, 0.8833], ["O", 0.1147, 0.5166, 0.873], ["O", 0.7135, 0.0234, 0.9571], ["Ti", 0.1864, 0.6527, 0.4991], ["O", 0.7693, 0.2703, 0.5755], ["O", 0.5126, 0.6613, 0.5557], ["Ti", 0.3226, 0.5634, 0.6667], ["Ta", 0.9505, 0.7586, 0.901], ["O", 0.0879, 0.7724, 0.7313], ["Ti", 0.5457, 0.2601, 0.9096], ["O", 0.8806, 0.3744, 0.985], ["O", 0.2418, 0.7371, 0.8784], ["O", 0.1705, 0.1547, 0.8752], ["Ti", 0.6488, 0.1708, 0.669], ["O", 0.7913, 0.5433, 0.8183], ["Ti", 0.0392, 0.9307, 0.7418], ["O", 0.3065, 0.2942, 0.8109], ["O", 0.0191, 0.7307, 0.9543], ["Ti", 0.9385, 0.273, 0.5673], ["O", 0.6392, 0.4352, 0.741], ["Ti", 0.6098, 0.5811, 0.9289], ["O", 0.154, 0.18, 0.6659], ["Ti", 0.1176, 0.5168, 0.586], ["O", 0.8039, 0.5684, 0.6892], ["Ti", 0.121, 0.0961, 0.4958], ["O", 0.5199, 0.4138, 0.5786], ["Ti", 0.42, 0.9122, 0.8006], ["O", 0.7384, 0.5624, 0.9631], ["O", 0.3787, 0.3763, 0.9885], ["O", 0.3626, 0.3694, 0.4312], ["Ti", 0.8351, 0.9301, 0.7995], ["O", 0.2732, 0.9791, 0.8322], ["O", 0.3188, 0.5093, 0.7827], ["O", 0.0634, 0.2223, 0.9583], ["O", 0.5774, 0.4235, 0.915], ["O", 0.5087, 0.6807, 0.9595], ["Ta", 0.9725, 0.538, 0.8347], ["O", 0.8274, 0.837, 0.6448], ["Ti", 0.7781, 0.0317, 0.9046], ["Ti", 0.4266, 0.4441, 0.823], ["O", 0.1311, 0.6159, 0.4336], ["O", 0.4411, 0.9073, 0.7468], ["O", 0.7029, 0.5209, 0.5168], ["Ti", 0.988, 0.1747, 0.6625], ["O", 0.6746, 0.3381, 0.656], ["O", 0.9219, 0.0949, 0.9122], ["Ti", 0.8183, 0.4339, 0.4884], ["O", 0.7188, 0.2152, 0.7206], ["O", 0.8625, 0.8637, 0.4319], ["O", 0.3741, 0.8708, 0.9848], ["O", 0.0722, 0.5689, 0.7869], ["Ti", 0.6067, 0.2713, 0.5816], ["O", 0.9184, 0.3133, 0.6826], ["Ti", 0.6472, 0.6852, 0.8294], ["O", 0.9545, 0.131, 0.6091], ["Ti", 0.5555, 0.016, 0.58], ["O", 0.4782, 0.0724, 0.819], ["O", 0.5233, 0.8027, 0.8216], ["O", 0.8742, 0.8767, 0.9925], ["O", 0.207, 0.4898, 0.7159], ["O", 0.3319, 0.2508, 0.7258], ["O", 0.9218, 0.3815, 0.5243], ["O", 0.1816, 0.0184, 0.7388], ["Ta", 0.2389, 0.3627, 0.7558], ["O", 0.4631, 0.4929, 0.6587], ["Ta", 0.7313, 0.705, 0.6627], ["O", 0.5561, 0.1562, 0.5462], ["O", 0.5004, 0.8942, 0.6205], ["O", 0.3815, 0.6697, 0.6219], ["Ta", 0.7707, 0.3956, 0.7019], ["O", 0.0176, 0.7276, 0.8444], ["O", 0.0693, 0.9123, 0.889], ["O", 0.3671, 0.0123, 0.6755], ["Ti", 0.5163, 0.5608, 0.6033], ["O", 0.6128, 0.1245, 0.4318], ["O", 0.2109, 0.1973, 0.4603], ["Ti", 0.8541, 0.9777, 0.611], ["O", 0.7089, 0.6814, 0.4578], ["O", 0.2436, 0.873, 0.5996], ["O", 0.0407, 0.1763, 0.534], ["Ta", 0.1174, 0.8333, 0.5613], ["Ti", 0.6529, 0.1295, 0.821], ["O", 0.6693, 0.6244, 0.6183], ["O", 0.8583, 0.3972, 0.7568], ["O", 0.6948, 0.0288, 0.7767], ["Ti", 0.5877, 0.6318, 0.4991], ["Ti", 0.3167, 0.1561, 0.8449], ["O", 0.0593, 0.7428, 0.5107], ["O", 0.7581, 0.2586, 0.8083], ["O", 0.5364, 0.2111, 0.9622], ["O", 0.9325, 0.5001, 0.4536], ["O", 0.7807, 0.0252, 0.8445], ["O", 0.376, 0.5022, 0.8715], ["Ti", 0.687, 0.42, 0.7937], ["O", 0.8524, 0.8949, 0.7414], ["O", 0.0127, 0.3877, 0.5982], ["Ti", 0.3834, 0.8721, 0.4945], ["O", 0.2208, 0.4953, 0.6276], ["O", 0.4174, 0.9923, 0.4564], ["O", 0.9098, 0.1122, 0.7669], ["Ti", 0.0932, 0.0975, 0.92], ["Ti", 0.2452, 0.5762, 0.8969], ["O", 0.6536, 0.1553, 0.8847], ["O", 0.3166, 0.6889, 0.7092], ["O", 0.2576, 0.7704, 0.7944]]}, "structure_after_r2scan": {"lattice_angstrom": [[10.88, 0.0, 0.0], [0.0, 10.88, 0.0], [0.0, 0.0, 32.575]], "sites_fractional": [["Si", 0.9667, 0.9733, 0.4177], ["Si", 0.268, 0.2645, 0.419], ["Si", 0.0178, 0.5293, 0.4141], ["Si", 0.2291, 0.7251, 0.4134], ["Si", 0.5094, 0.0281, 0.417], ["Si", 0.7186, 0.2278, 0.4189], ["Si", 0.468, 0.4761, 0.4185], ["Si", 0.7671, 0.7647, 0.4172], ["Si", 0.1206, 0.3709, 0.3786], ["Si", 0.373, 0.131, 0.3742], ["Si", 0.1192, 0.8758, 0.377], ["Si", 0.3725, 0.6193, 0.3743], ["Si", 0.62, 0.3761, 0.3779], ["Si", 0.8663, 0.123, 0.3778], ["Si", 0.618, 0.8745, 0.3793], ["Si", 0.8769, 0.6333, 0.3729], ["Si", 0.996, 0.2469, 0.3357], ["Si", 0.2487, 0.9994, 0.3348], ["Si", 0.0021, 0.7536, 0.332], ["Si", 0.2447, 0.4942, 0.3339], ["Si", 0.5006, 0.253, 0.3331], ["Si", 0.7449, 0.9966, 0.3349], ["Si", 0.4995, 0.7495, 0.3348], ["Si", 0.7491, 0.4991, 0.335], ["Si", 0.125, 0.125, 0.2922], ["Si", 0.375, 0.375, 0.2922], ["Si", 0.125, 0.625, 0.2922], ["Si", 0.375, 0.875, 0.2922], ["Si", 0.625, 0.125, 0.2922], ["Si", 0.875, 0.375, 0.2922], ["Si", 0.625, 0.625, 0.2922], ["Si", 0.875, 0.875, 0.2922], ["Si", 0.0, 0.0, 0.2505], ["Si", 0.25, 0.25, 0.2505], ["Si", 0.0, 0.5, 0.2505], ["Si", 0.25, 0.75, 0.2505], ["Si", 0.5, 0.0, 0.2505], ["Si", 0.75, 0.25, 0.2505], ["Si", 0.5, 0.5, 0.2505], ["Si", 0.75, 0.75, 0.2505], ["Si", 0.125, 0.375, 0.2087], ["Si", 0.375, 0.125, 0.2087], ["Si", 0.125, 0.875, 0.2087], ["Si", 0.375, 0.625, 0.2087], ["Si", 0.625, 0.375, 0.2087], ["Si", 0.875, 0.125, 0.2087], ["Si", 0.625, 0.875, 0.2087], ["Si", 0.875, 0.625, 0.2087], ["Si", 0.0, 0.25, 0.167], ["Si", 0.25, 0.0, 0.167], ["Si", 0.0, 0.75, 0.167], ["Si", 0.25, 0.5, 0.167], ["Si", 0.5, 0.25, 0.167], ["Si", 0.75, 0.0, 0.167], ["Si", 0.5, 0.75, 0.167], ["Si", 0.75, 0.5, 0.167], ["Si", 0.125, 0.125, 0.1252], ["Si", 0.375, 0.375, 0.1252], ["Si", 0.125, 0.625, 0.1252], ["Si", 0.375, 0.875, 0.1252], ["Si", 0.625, 0.125, 0.1252], ["Si", 0.875, 0.375, 0.1252], ["Si", 0.625, 0.625, 0.1252], ["Si", 0.875, 0.875, 0.1252], ["Si", 0.0022, 0.0017, 0.0824], ["Si", 0.2491, 0.2481, 0.0827], ["Si", 0.0074, 0.4983, 0.0841], ["Si", 0.2496, 0.7473, 0.0839], ["Si", 0.5022, 0.9976, 0.0827], ["Si", 0.753, 0.2475, 0.0827], ["Si", 0.5038, 0.5007, 0.0835], ["Si", 0.7495, 0.7475, 0.0829], ["Si", 0.1316, 0.3796, 0.0398], ["Si", 0.3734, 0.1202, 0.0413], ["Si", 0.1306, 0.8742, 0.0415], ["Si", 0.3746, 0.6232, 0.0425], ["Si", 0.6325, 0.3784, 0.0416], ["Si", 0.8802, 0.128, 0.0388], ["Si", 0.6232, 0.8691, 0.0395], ["Si", 0.8852, 0.6244, 0.0436], ["Si", 0.9917, 0.2756, 0.9981], ["Si", 0.2742, 0.972, 0.9985], ["Si", 0.9831, 0.7721, 0.0019], ["Si", 0.2817, 0.4807, 0.9979], ["Si", 0.4823, 0.2698, 0.0052], ["Si", 0.7706, 0.9772, 0.0014], ["Si", 0.4742, 0.7612, 0.9991], ["Si", 0.7886, 0.4799, 0.0025], ["O", 0.4628, 0.9295, 0.5464], ["O", 0.582, 0.5509, 0.8084], ["Ta", 0.2259, 0.6587, 0.7528], ["Ti", 0.953, 0.2748, 0.7861], ["Ti", 0.284, 0.112, 0.7012], ["O", 0.4199, 0.2168, 0.8876], ["O", 0.1987, 0.5116, 0.5327], ["O", 0.5171, 0.7813, 0.4867], ["O", 0.6368, 0.0174, 0.6994], ["O", 0.9943, 0.9089, 0.5776], ["O", 0.1001, 0.6739, 0.5907], ["O", 0.509, 0.5369, 0.4624], ["O", 0.7997, 0.7891, 0.8159], ["O", 0.7679, 0.2931, 0.4606], ["O", 0.6187, 0.7638, 0.6903], ["O", 0.9181, 0.6012, 0.8879], ["O", 0.5754, 0.1469, 0.6217], ["O", 0.2088, 0.022, 0.9566], ["O", 0.9925, 0.3644, 0.8324], ["O", 0.8134, 0.0891, 0.6589], ["O", 0.8318, 0.855, 0.903], ["O", 0.2504, 0.5408, 0.953], ["O", 0.0452, 0.9207, 0.8007], ["O", 0.3017, 0.7406, 0.5352], ["O", 0.5744, 0.3259, 0.8204], ["Ti", 0.8241, 0.0548, 0.7246], ["Ta", 0.1787, 0.8453, 0.8437], ["O", 0.2081, 0.9542, 0.5186], ["O", 0.7404, 0.9783, 0.5789], ["O", 0.9927, 0.0415, 0.6985], ["Ti", 0.4164, 0.8007, 0.5871], ["O", 0.2847, 0.7647, 0.4582], ["Ti", 0.5152, 0.9098, 0.6941], ["O", 0.0212, 0.0303, 0.4599], ["O", 0.1134, 0.2865, 0.7625], ["O", 0.6606, 0.662, 0.884], ["O", 0.1411, 0.5155, 0.8715], ["O", 0.7196, 0.0196, 0.9565], ["Ti", 0.2016, 0.6462, 0.4992], ["O", 0.7886, 0.2672, 0.5767], ["O", 0.5275, 0.6674, 0.5589], ["Ti", 0.3462, 0.5619, 0.6679], ["Ta", 0.9698, 0.7603, 0.9011], ["O", 0.11, 0.7739, 0.7318], ["Ti", 0.5632, 0.254, 0.9131], ["O", 0.883, 0.3744, 0.9847], ["O", 0.2632, 0.737, 0.8803], ["O", 0.1874, 0.1556, 0.8757], ["Ti", 0.6726, 0.1699, 0.669], ["O", 0.8132, 0.5448, 0.8177], ["Ti", 0.0619, 0.9322, 0.7432], ["O", 0.3277, 0.2948, 0.812], ["O", 0.0276, 0.7308, 0.9552], ["Ti", 0.9594, 0.2712, 0.5664], ["O", 0.6631, 0.4355, 0.7408], ["Ti", 0.6176, 0.5785, 0.9296], ["O", 0.1772, 0.1775, 0.6653], ["Ti", 0.1427, 0.511, 0.5867], ["O", 0.8272, 0.5683, 0.6896], ["Ti", 0.1354, 0.0906, 0.4946], ["O", 0.54, 0.4148, 0.58], ["Ti", 0.4477, 0.916, 0.8023], ["O", 0.7454, 0.5648, 0.9635], ["O", 0.3838, 0.3726, 0.9879], ["O", 0.3661, 0.3727, 0.4319], ["Ti", 0.857, 0.9335, 0.8007], ["O", 0.2995, 0.9777, 0.8335], ["O", 0.3442, 0.5089, 0.7833], ["O", 0.0718, 0.233, 0.9579], ["O", 0.5941, 0.4166, 0.9172], ["O", 0.5129, 0.6795, 0.9585], ["Ta", 0.996, 0.5381, 0.835], ["O", 0.8494, 0.837, 0.6448], ["Ti", 0.793, 0.0272, 0.9058], ["Ti", 0.4504, 0.4451, 0.8237], ["O", 0.1352, 0.6149, 0.4341], ["O", 0.4652, 0.9072, 0.7479], ["O", 0.714, 0.5188, 0.5153], ["Ti", 0.0109, 0.1746, 0.662], ["O", 0.6971, 0.3372, 0.6568], ["O", 0.937, 0.0875, 0.9159], ["Ti", 0.8282, 0.4264, 0.4888], ["O", 0.7438, 0.2145, 0.7208], ["O", 0.867, 0.8689, 0.4319], ["O", 0.3773, 0.8691, 0.9845], ["O", 0.0951, 0.5668, 0.7866], ["Ti", 0.6261, 0.2712, 0.5819], ["O", 0.9428, 0.3144, 0.6822], ["Ti", 0.6724, 0.6835, 0.8304], ["O", 0.9743, 0.1271, 0.6093], ["Ti", 0.5746, 0.0152, 0.5791], ["O", 0.5027, 0.0736, 0.82], ["O", 0.5486, 0.8046, 0.8231], ["O", 0.8778, 0.8746, 0.992], ["O", 0.2296, 0.4898, 0.717], ["O", 0.3544, 0.2513, 0.7262], ["O", 0.9385, 0.3799, 0.5248], ["O", 0.2056, 0.0195, 0.7392], ["Ta", 0.2621, 0.3625, 0.7567], ["O", 0.4866, 0.4932, 0.661], ["Ta", 0.7536, 0.7052, 0.6632], ["O", 0.5739, 0.1568, 0.5466], ["O", 0.5222, 0.8945, 0.6203], ["O", 0.4038, 0.6715, 0.6245], ["Ta", 0.7956, 0.3965, 0.702], ["O", 0.0435, 0.7255, 0.8441], ["O", 0.0868, 0.9095, 0.889], ["O", 0.3917, 0.0136, 0.6765], ["Ti", 0.5368, 0.564, 0.6037], ["O", 0.6168, 0.1237, 0.4323], ["O", 0.2221, 0.1958, 0.4606], ["Ti", 0.8745, 0.975, 0.6099], ["O", 0.718, 0.6889, 0.4567], ["O", 0.2634, 0.8693, 0.5995], ["O", 0.0586, 0.1703, 0.5341], ["Ta", 0.1383, 0.8261, 0.5619], ["Ti", 0.6744, 0.1342, 0.8223], ["O", 0.6919, 0.624, 0.6189], ["O", 0.8817, 0.3954, 0.7568], ["O", 0.7178, 0.03, 0.7777], ["Ti", 0.604, 0.6338, 0.4946], ["Ti", 0.3326, 0.1566, 0.8465], ["O", 0.0744, 0.7328, 0.5124], ["O", 0.7813, 0.2608, 0.8092], ["O", 0.5445, 0.2043, 0.965], ["O", 0.9333, 0.5001, 0.4534], ["O", 0.8017, 0.0282, 0.8453], ["O", 0.4036, 0.5057, 0.8728], ["Ti", 0.7099, 0.4204, 0.7935], ["O", 0.8761, 0.8964, 0.7422], ["O", 0.0392, 0.3803, 0.5984], ["Ti", 0.3884, 0.8724, 0.4946], ["O", 0.2494, 0.49, 0.6275], ["O", 0.4245, 0.9894, 0.4563], ["O", 0.9324, 0.1113, 0.7686], ["Ti", 0.1066, 0.1066, 0.9221], ["Ti", 0.2681, 0.5746, 0.8977], ["O", 0.6723, 0.1554, 0.8856], ["O", 0.3398, 0.6893, 0.7105], ["O", 0.2778, 0.7678, 0.7957]]}, "definitions": "The barrier for holes is the channel's valence edge less the insulator's, and that for electrons is the insulator's conduction edge less the channel's. By our own rule, the glass's valence edge passes over one filled level for every 20 anions, which in oxides usually puts it 0.2 to 0.7 eV under the highest, and with nitrogen can put it further. Its conduction edge passes over up to as many empty levels that are spread over fewer than ten atoms.", "run_times": ["r²SCAN and HSE06 on the channel's crystal in our DFT code (8 atoms): 26 s on 16 vCPUs (Intel Xeon).", "melt, quench and vibrations of the glass with PET-MAD, 6 runs (93 atoms): 1,829 to 2,070 s each on 4 vCPUs (AMD EPYC).", "r²SCAN relaxation of the glass in our DFT code, 6 runs (93 atoms): 192 to 493 s each on 16 vCPUs (AMD EPYC, Intel Xeon).", "levels of the glass in our DFT code, once with HSE06 and twice with dielectric-dependent PBE0, 6 runs (93 atoms): 245 to 669 s each on 16 vCPUs (AMD EPYC, Intel Xeon).", "melt and quench of the insulator on the channel with PET-MAD, 10 runs (228 atoms): 620 to 2,081 s each on 16 vCPUs (AMD EPYC, Intel Xeon).", "r²SCAN relaxation of the stack in our DFT code, 10 runs (228 atoms): 152 to 495 s each on 16 vCPUs (AMD EPYC, Intel Xeon)."]}